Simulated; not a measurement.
{"step": "MoOBr2* → MoOBr* + Br*", "face": "Mo(110)", "about": "Part of a network of reactions for the thermal atomic layer deposition of Mo on itself. The slab was cut from the crystal at rev-vdW-DF2's lattice (a = 3.149 Å), and is 6.7 Å thick, with its lowest 50% of atoms held. In rev-vdW-DF2's tests of this slab with Cl, CO and an adatom, a finer k-mesh than the energies' moved an energy of adsorption by up to 0.03 eV (1.5%), a wider cell (where the site was the same) by 0.02 eV (0.8%), and more held layers by 0.02 eV (0.9%), where the percentages are of those energies' mean size. ", "method": "Plane-wave PAW DFT in our DFT code. rev-vdW-DF2 made the structures and vibrations, from starts that learned potentials proposed, and r²SCAN+rVV10, optB88-vdW and RPBE are single points on those structures. optB88-vdW is close kin to rev-vdW-DF2, so their agreement shows little, and RPBE has no dispersion, so it binds large fragments too weakly. A star marks what is adsorbed. Each fragment is alone in its cell on a clean face, where a film that grows is crowded and rough. Energies are electronic, with no zero-point energy unless they say so. The slab is Mo64, with its lowest 32 atoms held, in a cell of 1.12 nm² by 22.5 Å, with a dipole correction. Its k-mesh is 2×2 shifted for structures and 3×3 for energies, which are extrapolated from a Gaussian smearing of 0.2 eV. Each energy had a search for lower electronic states. rev-vdW-DF2's also tested for a magnet, and the other methods have spin only where it found one. Wavenumbers are with the slab held still, so by the reduced mass the stretch of a bond to one of its atoms is too low, by up to about half where that atom is much the lighter. Reactants and products are each at their lowest found, and apart, from runs that aren't among those timed here. Atoms count as bonded within 1.22 times the sum of their covalent radii plus 0.1 Å, and hollows of different stacking aren't told apart.", "search": "The learned potential PET-MAD began 18 scans and 40 guesses with the bonds half made, and refined the lowest, which it also tried at 24 other places. Another learned potential climbed from 32 copies of the lowest tops. DFT tried 2 of the lowest paths, and a lower one may exist. Moves between sites and conformers are taken to be faster than the step. One calculator jumped between all these structures, which is the likely cause of any warning on its trajectory's energy.", "known_errors": ["Against 15 barriers of small molecules on Ru, Rh, Ir and NiAl, derived from measurements (three are those of functionals that match molecular beams, one of them RPBE), the mean absolute error was 0.41 eV (46% of the mean size) in rev-vdW-DF2, 0.50 (55%) in r²SCAN+rVV10, 0.35 (39%) in optB88-vdW and 0.16 (18%) in RPBE. On average rev-vdW-DF2 put the 7 from the gas 0.56 eV (77%) too low, the 5 splittings on the surface 0.29 eV (31%) too low and the 3 recombinations 0.28 eV (22%) too high. In rev-vdW-DF2, 29 differences between them of over 0.2 eV (0.87 on average) were 58% off, and 86% had the right sign. So rev-vdW-DF2 missed our pass mark (0.2 eV and 25%, with differences under 50% off and 85% right in sign). RPBE met it. Trends between faces are barely tested. No measured case had a halogen, a precursor or a large ligand, or was on Mo or a silicide.", "In all 26 whole reactions that were checked against tabulated enthalpies (of metal halides, carbonyls and RuO₄), all four methods put the way from the gaseous precursor to the film too far uphill, by a mean 1.6 to 1.9 eV a molecule (47% to 57% of the mean size). Their spread doesn't show this error, and how it's shared among the steps is unknown.", "A random 162 steps were searched again on PET-MAD alone, about three times as hard and from another seed. In rev-vdW-DF2 its top was over 0.1 eV lower (about 14% of a typical barrier) in 24, and that much higher in 11. Only 10 of the lower ones were converged saddles that lead to the products, and those were at most 0.5 eV lower.", "As a test of the program alone, VASP made r²SCAN+rVV10 single points on the same structures for 1099 steps of smaller fragments without spin. Its barriers differed from our DFT code's by a mean 0.004 eV (0.6% of their mean size), and by at most 0.03."], "outcome": "The top is a saddle that was converged on DFT's forces, with a negative curvature along its mode. DFT relaxations from its two sides gave the structures before and after it. Those could stop at 0.05 eV/Å, so either may be a shelf and no true minimum.", "top_above_the_reactants_eV": {"rev-vdW-DF2": 0.12, "r²SCAN+rVV10": 0.18, "optB88-vdW": 0.1, "RPBE": 0.08, "range": "0.10 eV, 83% of their mean size (0.08 eV without RPBE)"}, "reaction_energy_eV": {"rev-vdW-DF2": -0.77, "r²SCAN+rVV10": -0.72, "optB88-vdW": -0.8, "RPBE": -0.89, "range": "0.17 eV, 21% of their mean size (0.08 eV without RPBE)", "signs": "agree"}, "rates": {"about": "By transition-state theory, at kT/h over the highest in free energy of the top and the two sides, with no tunnelling, diffusion or count of equivalent paths. Where two fragments meet, a constant is per site, and is to be multiplied by both coverages. The adsorbate's atoms vibrate harmonically on a rigid slab, with imaginary modes and those under 50 cm⁻¹ raised to that, which understates the entropy of what is loosely bound.", "°C": [200, 300, 400], "forward": {"rev-vdW-DF2_zero_point_change_to_the_top_eV": 0.0, "rev-vdW-DF2_prefactor_over_the_top_at_300_°C_per_s": "1.3e+12", "log10_rate_constant_per_s": {"rev-vdW-DF2": [10.8, 11.1, 11.2], "r²SCAN+rVV10": [10.2, 10.5, 10.7], "optB88-vdW": [11.1, 11.2, 11.4], "RPBE": [11.3, 11.4, 11.5], "range": [1.1, 0.9, 0.8], "range_without_RPBE": [0.9, 0.7, 0.7]}}, "backward": {"rev-vdW-DF2_zero_point_change_to_the_top_eV": -0.02, "rev-vdW-DF2_prefactor_over_the_top_at_300_°C_per_s": "5.2e+12", "log10_rate_constant_per_s": {"rev-vdW-DF2": [3.4, 5.1, 6.2], "r²SCAN+rVV10": [3.2, 4.9, 6.1], "optB88-vdW": [3.3, 5.0, 6.2], "RPBE": [2.5, 4.3, 5.6], "range": [0.9, 0.8, 0.6], "range_without_RPBE": [0.2, 0.2, 0.1]}}}, "in_rev-vdW-DF2": {"apart": {"MoOBr2*": "Mo to 4 Mo; Br to 3 Mo (×2); O to 3 Mo", "MoOBr*": "Mo to 4 Mo; Br to 1 Mo; O to 3 Mo", "Br*": "Br to 3 Mo"}, "along_the_path": {"before": {"eV_against_the_top_on_the_structures_mesh": -0.02, "parting_Mo1–Br3_Å": 3.1, "bonded": "Mo to 3 Mo; Br to 2 Mo; Br to 3 Mo; O to 2 Mo"}, "top": {"eV_against_the_top_on_the_structures_mesh": 0.0, "parting_Mo1–Br3_Å": 3.47, "bonded": "Mo to 3 Mo; Br to 2 Mo; Br to 3 Mo; O to 2 Mo"}, "after": {"eV_against_the_top_on_the_structures_mesh": -0.36, "parting_Mo1–Br3_Å": 4.15, "bonded": "Mo to 4 Mo; Br to 2 Mo; Br to 3 Mo; O to 2 Mo"}}, "at_the_top": {"bonds_to_the_slab_Å": {"Mo1–Mo(s)": [2.4, 2.49, 2.69], "Br2–Mo(s)": [2.68, 2.85], "Br3–Mo(s)": [2.67, 2.67, 2.89], "O4–Mo(s)": [2.08, 2.1]}, "own_bonds_Å": {"Mo1–Br2": 2.7, "Mo1–O4": 2.02}, "bader_charge_e": -1.6, "bader_charges_e": {"Mo1": 0.53, "Br2": -0.53, "Br3": -0.51, "O4": -1.08}, "work_function_eV": {"clean": 4.84, "with_it": 4.41}, "d_band_centre_of_the_bonded_atoms_when_clean_eV": -0.21, "largest_move_of_a_slab_atom_Å": 0.17, "wavenumbers_cm-1": "46i 53 61 89 95 116 143 165 220 243 369 481", "structure_Å": "Mo1 0.00 0.00 1.88; Br2 -1.61 -2.09 2.43; Br3 -2.98 1.76 2.14; O4 0.98 1.75 1.65; Mo(s) 1.54 0.58 0.01; Mo(s) -0.32 -1.98 0.09; Mo(s) -1.39 0.60 0.02; Mo(s) -3.14 -1.95 0.04; Mo(s) -4.10 0.60 0.01; Mo(s) -2.21 3.22 0.02; Mo(s) 0.44 3.11 0.14"}}, "run_times": ["a search for a fragment's poses with the learned potential PET-MAD (68 atoms): 330 s on 16 vCPUs (AMD EPYC).", "a search for a step's saddles with the learned potential PET-MAD (68 atoms): 529 s on 16 vCPUs (AMD EPYC).", "rev-vdW-DF2 search for a saddle and its ends in our DFT code, with the learned potential PET-MAD choosing the steps (68 atoms): 812 s on 16 vCPUs (AMD EPYC).", "rev-vdW-DF2 relaxation of a slab in our DFT code (64 atoms): 29 s on 16 vCPUs (AMD EPYC).", "rev-vdW-DF2 single point on a slab in our DFT code, with a search for lower electronic states, 3 runs (64 to 68 atoms): 19 to 367 s each on 16 vCPUs (AMD EPYC).", "r²SCAN+rVV10 single point on a slab in our DFT code, with a search for lower electronic states, 2 runs (64 to 68 atoms): 123 to 170 s each on 16 vCPUs (AMD EPYC).", "optB88-vdW single point on a slab in our DFT code, with a search for lower electronic states, 2 runs (64 to 68 atoms): 37 to 76 s each on 16 vCPUs (AMD EPYC).", "RPBE single point on a slab in our DFT code, with a search for lower electronic states, 2 runs (64 to 68 atoms): 32 to 53 s each on 16 vCPUs (AMD EPYC).", "searches for saddles and their ends with a learned potential, and not DFT (68 atoms): 5 s on one shared H100.", "rev-vdW-DF2 force constants of an adsorbate by finite differences in our DFT code (68 atoms): 281 s on 16 vCPUs (AMD EPYC)."]}